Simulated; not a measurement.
{"formula": "Cd2Ge3O8", "space_group": "C2/m", "property": "relaxed structure and formation energy", "method": {"name": "r²SCAN", "program": "dft", "known_error": "On oxides and halides in our tests, it missed measured formation enthalpies by 0.07 eV per atom and volumes by 1% on average. Its competing phases and elements may have used any of our builds. Put on one zero, their energies agreed within 0.13 meV per atom in nine of ten, but about one magnetic run in fifty ended in another state."}, "notes": ["A learned potential took the relaxation's first steps, and DFT finished it. No distortion of lower symmetry was looked for, except any that an order of spins or orbitals brings, so the crystal may be unstable against one.", "The hull is built from a list of measured and predicted phases of these elements, in the same method. Most of those were relaxed by a learned potential and then loosely by DFT, which in a few left the potential's cell as it was.", "A label such as Ge1 counts that element's sites, in the structure's order.", "The formation energy is relative to hcp Cd, diamond Ge and O₂ molecules.", "Our list of phases has no other structure of this formula, so none was compared.", "The gap of an oxide of Zn, Cd, In or tetravalent Sn in r²SCAN is often half the real one."], "structure": {"cell": {"a": 10.869, "b": 5.842, "c": 4.934, "beta": 109.43}, "sites": [["Cd", "4i", 0.2787, 0, 0.8394], ["Ge", "2a", 0, 0, 0], ["Ge", "4h", 0, 0.2628, 0.5], ["O", "4i", 0.0975, 0, 0.4017], ["O", "4i", 0.395, 0, 0.5476], ["O", "8j", 0.1008, 0.2213, 0.8884]], "relaxed_in": "r²SCAN", "before_relaxation": {"source": "a calculated one from the Alexandria database", "space_group": "C2/m", "cell": {"a": 11.004, "b": 5.935, "c": 5.017, "beta": 109}, "sites": [["Cd", "4i", 0.2794, 0, 0.8409], ["Ge", "2a", 0, 0, 0], ["Ge", "4h", 0, 0.2629, 0.5], ["O", "4i", 0.0973, 0, 0.3994], ["O", "4i", 0.3953, 0, 0.5491], ["O", "8j", 0.1015, 0.2207, 0.8868]]}}, "values": {"formation_energy_eV_per_atom": -1.687, "energy_above_hull_meV_per_atom": 0, "cohesive_energy_eV_per_atom": 4.5, "band_gap_eV": 2.47, "gap_is_direct": false, "least_direct_gap_eV": 2.52, "density_g_per_cm3": 6.41, "volume_Å3_per_atom": 11.36, "magnetic_order": "none", "dimensions_of_bonding": 3, "is_polar": false, "nearest_neighbours_Å": {"Ge–O": 1.86, "Cd–O": 2.21}, "neighbours": {"Cd": "6 O at 2.21 to 2.40 Å [CdO₆ trigonal prism]", "Ge1": "6 O (4 at 1.89 and 2 at 1.91 Å) [GeO₆ octahedron, angles 83 to 97°]", "Ge2": "6 O (2 at 1.86, 2 at 1.88 and 2 at 2.01 Å) [GeO₆ octahedron, angles 80 to 98°]", "O1": "3 Ge (1 at 1.91 and 2 at 2.01 Å) and 1 Cd at 2.39 Å", "O2": "2 Ge at 1.86 Å (96° apart) and 1 Cd at 2.21 Å", "O3": "2 Ge at 1.88 and 1.89 Å (101° apart) and 2 Cd at 2.24 and 2.40 Å"}, "shortest_distances_of_other_pairs_Å": {"Ge–Ge": 2.77, "Cd–Ge": 3.31, "Cd–Cd": 3.48}, "lowest_mixture_of_other_formulas": [{"formula": "Cd2GeO4", "space_group": "Pnma", "share_of_atoms": 0.538, "formation_energy_eV_per_atom": -1.568, "structure_is_from": "the Materials Project"}, {"formula": "GeO2", "space_group": "P4_2/mnm", "share_of_atoms": 0.462, "formation_energy_eV_per_atom": -1.818, "structure_is_from": "the Materials Project"}], "energy_above_that_mixture_meV_per_atom": -4}, "notes_on_the_results": {"notes": ["Through its 6 O, Cd shares edges with 2 Cd and 3 Ge, and corners with 7 Ge. Through its 6 O, Ge1 shares edges with 2 Cd and 4 Ge, and corners with 6 Cd. Through its 6 O, Ge2 shares edges with 2 Cd and 4 Ge, and corners with 4 Cd.", "The relaxed crystal is itself among the listed phases, one from Alexandria.", "No moments survive from a start with parallel spins.", "The band gap is indirect, from the zone-boundary point k = (0, 0, 0.5) to Γ. The least direct gap lies at Γ. Here k is in the reciprocal axes of the conventional cell."]}, "run_times": {"relaxation_and_ground_state": ["The learned potential PET-MAD, first guess at the structure, which DFT may not use (13 atoms): 13 s on 4 vCPUs (AMD EPYC).", "r²SCAN single point, 2 runs (13 atoms): 8 s (72 k-points, spin-polarised) and 12 s (270 k-points) on 4 vCPUs (AMD EPYC).", "r²SCAN relaxation (13 atoms, 72 k-points, 5 steps): 4 s on 16 vCPUs (AMD EPYC).", "r²SCAN single point with band energies (13 atoms, 72 k-points, bands at 114 k-points): 5 s on 16 vCPUs (AMD EPYC).", "r²SCAN single point with band energies (13 atoms, 72 k-points, bands at 11 k-points): 6 s on 4 vCPUs (AMD EPYC).", "Together these used 5.0 vCPU-minutes."]}}